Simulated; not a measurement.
{"fragment": "SiH3", "formula": "SiH3", "covered_by": "CH3*, 8 in the cell, or 6.5 a nm²", "face": "tetragonal MoSi₂(112)", "about": "Part of a network of reactions for the thermal atomic layer deposition of MoSi2 on itself. The slab was cut from the crystal at rev-vdW-DF2's lattice (a = 3.215, c = 7.867 Å), and is 8.3 Å thick, with its lowest 57% of atoms held and Si outermost. In rev-vdW-DF2 it had the lowest surface energy of 19 endings of 9 low-index faces that aren't polar, each in its smallest cell, at chemical potentials midway between those of the film's equilibria with its two neighbouring solids. In rev-vdW-DF2's tests of this slab with Cl, CO and an adatom, a finer k-mesh than the energies' moved an energy of adsorption by up to 0.02 eV (1.8%), a wider cell (where the site was the same) by 0.03 eV (2.3%), and more held layers by 0.09 eV (7.4%), where the percentages are of those energies' mean size. Its outer atoms shift off their symmetric places, in patterns that lie within 0.02 eV a cell of one another. The film is taken to be this form of the crystal, though it may grow in another, or be amorphous.", "method": "Plane-wave PAW DFT in our DFT code. rev-vdW-DF2 made the structures and vibrations, from starts that learned potentials proposed, and r²SCAN+rVV10, optB88-vdW and RPBE are single points on those structures. optB88-vdW is close kin to rev-vdW-DF2, so their agreement shows little. RPBE has no dispersion, so it binds large fragments too weakly, to the slab and to each other. A star marks what is adsorbed. Energies are electronic, with no zero-point energy unless they say so. PET-MAD ran with D3 dispersion. The slab is Mo24Si60, with its lowest 48 atoms held, in a cell of 1.24 nm² by 25 Å, with a dipole correction. Its k-mesh is 2×2 shifted for structures and 3×3 for energies, which are extrapolated from a Gaussian smearing of 0.2 eV. Each energy had a search for lower electronic states. rev-vdW-DF2's also tested for a magnet, and the other methods have spin only where it found one. In a bond or a structure the slab's atoms are marked (s) and the layer's (l), and z is from the slab's highest atom under the layer alone. Atoms count as bonded within 1.22 times the sum of their covalent radii plus 0.1 Å, and hollows of different stacking aren't told apart. Wavenumbers are with the slab held still, so by the reduced mass the stretch of a bond to one of its atoms is too low, by up to about half where that atom is much the lighter. The layer is held still too, so the stretch of a heavy atom's bond to one of its light atoms can be several times too low. The layer's copies are spectators, and whatever the equation names is added to them. Every structure has that same count, which stay whole on the slab but are arranged anew, and its energy is taken against the layer alone, as its own search arranged it, which needn't be the lowest way. What is added can squeeze the spectators into the rest of a small cell, which can cost more than on a wide face at this coverage. Only a metal atom that is added, bare or in a complex, may bond to spectators, and not if one of its ligands is their like. Any other bond to one counts as another species, and so as another step. Whether such a layer would form, or last at a process's temperature, isn't tested here.", "the_layer_alone_in_rev-vdW-DF2": {"copies_by_their_bonds": {"C to 1 Si": 7, "C to 1 Mo and 1 Si; H to 1 Mo": 1}, "it_rebuilds_the_face": "It moves atoms of the slab by up to about 1.2 Å."}, "known_errors": ["Against 9 binding energies of H, O and small molecules on Ru, Rh and Ir, derived from measurements, the mean absolute error was 0.33 eV (29% of the mean size) in rev-vdW-DF2, 0.49 (43%) in r²SCAN+rVV10, 0.33 (29%) in optB88-vdW and 0.29 (25%) in RPBE. In rev-vdW-DF2, all of them were too strong. RPBE's error is mostly that of NH₃ and two alkanes, which it binds too weakly or not at all. In rev-vdW-DF2, 7 differences between them of over 0.2 eV (0.61 on average) were 25% off, and 100% had the right sign. So rev-vdW-DF2 missed our pass mark (0.2 eV and 25%, with differences under 50% off and 85% right in sign). Trends between faces are barely tested. No measured case had a halogen, a precursor or a large ligand, or was on Mo or a compound.", "That check is of clean faces. Among spectators only two values were checked, water's binding among O on Ru and CO's barrier to burning among O on Rh (with 0.44 of a layer, against the measured 0.5), and the mean absolute error was 0.18 eV (20% of the mean size) in rev-vdW-DF2, 0.33 (37%) in r²SCAN+rVV10, 0.18 (21%) in optB88-vdW and 0.27 (30%) in RPBE. These are too few for a pass.", "A lower arrangement may exist. A fragment that is no step's reactant has seldom had such a start.", "Of 161 random states and tops on covered faces, a search twice as long from another seed found one lower by over 0.1 eV for 29 (18%), by 1.12 eV at most, and only a higher one for 25. It found one for 1 of the 2 that had none.", "In 14 random cases with no spin in the narrower cells, VASP's r²SCAN+rVV10 gave the saddles' heights over their two ends within 0.008 eV of this program's on average (1.0% of their mean size), and 0.04 eV at worst."], "search": "The learned potential PET-MAD relaxed 124 starts, and then 64 changes to the lowest. Some were set aside, as one of the slab's atoms left its site (5 starts); a spectator rose out of contact with the slab (3 starts). Another learned potential relaxed the lowest again. DFT relaxed 5 of the proposed structures.", "reaction": "SiH4(g) → SiH3* + 0.5 H2(g)", "its_energy_eV": {"covered": {"rev-vdW-DF2": -0.36, "r²SCAN+rVV10": -0.43, "optB88-vdW": -0.29, "RPBE": 0.54, "range": "0.97 eV, 240% of their mean size (0.14 eV without RPBE)", "signs": "differ, but only by RPBE's"}, "clean": {"rev-vdW-DF2": -0.78, "r²SCAN+rVV10": -0.85, "optB88-vdW": -0.8, "RPBE": -0.51}}, "rise_from_the_clean_face_eV": {"rev-vdW-DF2": 0.43, "r²SCAN+rVV10": 0.42, "optB88-vdW": 0.51, "RPBE": 1.06, "range": "0.64 eV, 106% of their mean size (0.09 eV without RPBE)", "signs": "agree"}, "in_rev-vdW-DF2": {"bonded": "Si to 1 Mo and 3 Si; H to 1 Si", "bonded_on_the_clean_face": "Si to 1 Si", "bonds_to_the_slab_Å": {"Si1–Mo(s)": [2.52], "Si1–Si(s)": [2.69, 2.9, 2.92], "H2–Si(s)": [1.77]}, "own_bonds_Å": {"Si1–H2": 1.61, "Si1–H3": 1.51, "Si1–H4": 1.52}, "bader_charge_e": -0.33, "bader_charges_e": {"Si1": 1.64, "H2": -0.69, "H3": -0.64, "H4": -0.65}, "work_function_eV": {"the_layer_alone": 4.03, "with_it": 4.15}, "wavenumbers_cm-1": "175 188 280 489 561 579 863 973 1077 1572 1994 2032", "to_the_nearest_spectators_Å": ["H2–H(l) 2.09", "H2–C(l) 2.58", "H4–H(l) 2.75"], "structure_Å": "Si1 0.00 0.00 0.86; H2 1.12 1.15 0.97; H3 0.61 -0.90 1.90; H4 -1.06 0.69 1.69; Mo(s) -0.28 -0.72 -1.54; Si(s) -1.03 1.67 -0.98; Si(s) 2.06 -1.29 -0.77; Si(s) 2.69 0.87 0.19; H(l) 1.17 3.09 1.75; C(l) 3.47 0.67 1.92; H(l) -1.08 3.40 2.18"}, "notes_on_the_results": {"doubts": ["SiH3*, with the layer, moves an atom of the slab by about 1.19 Å, so it doesn't simply lie on the face as that was cut."]}, "run_times": ["a search for a fragment's layers with the learned potential PET-MAD (156 atoms): 6,639 s on 16 vCPUs (AMD EPYC).", "anneals by molecular dynamics, and relaxations with a learned potential, and not DFT (116 atoms): 93 s on one shared H100.", "relaxations with a learned potential, and not DFT, 2 runs (116 to 120 atoms): 1 to 5 s each on one shared H100.", "rev-vdW-DF2 relaxation of a slab in our DFT code, 10 runs (116 to 120 atoms): 118 to 348 s each on 16 vCPUs (AMD EPYC, Intel Xeon).", "rev-vdW-DF2 single point on a slab in our DFT code, with a search for lower electronic states, 3 runs (116 to 120 atoms): 53 to 336 s each on 16 vCPUs (AMD EPYC, Intel Xeon).", "a search for a fragment's poses with the learned potential PET-MAD (88 atoms): 119 s on 16 vCPUs (AMD EPYC).", "a search for a fragment's poses among spectators with the learned potential PET-MAD (120 atoms): 675 s on 16 vCPUs (AMD EPYC).", "r²SCAN+rVV10 single point on a slab in our DFT code, with a search for lower electronic states, 2 runs (116 to 120 atoms): 146 to 196 s each on 16 vCPUs (AMD EPYC, Intel Xeon).", "optB88-vdW single point on a slab in our DFT code, with a search for lower electronic states, 2 runs (116 to 120 atoms): 38 to 69 s each on 16 vCPUs (AMD EPYC).", "RPBE single point on a slab in our DFT code, with a search for lower electronic states, 2 runs (116 to 120 atoms): 39 to 67 s each on 16 vCPUs (AMD EPYC, Intel Xeon).", "rev-vdW-DF2 force constants of an adsorbate by finite differences in our DFT code (120 atoms): 410 s on 16 vCPUs (Intel Xeon)."]}